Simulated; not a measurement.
{"formula": "Zr2Co", "space_group": "C2/m", "property": "relaxed structure and formation energy", "method": {"name": "r²SCAN", "program": "dft", "known_error": "On alloys and other crystals with few anions or none in our tests, it missed measured formation enthalpies by 0.05 eV per atom and volumes by 1.5% on average. Its competing phases and elements may have used any of our builds. Put on one zero, their energies agreed within 0.13 meV per atom in nine of ten, but about one magnetic run in fifty ended in another state."}, "notes": ["A learned potential took the relaxation's first steps, and DFT finished it. No distortion of lower symmetry was looked for, except any that an order of spins or orbitals brings, so the crystal may be unstable against one.", "The hull is built from a list of measured and predicted phases of these elements, in the same method. Most of those were relaxed by a learned potential and then loosely by DFT, which in a few left the potential's cell as it was.", "In our tests the cohesive energies of 22 transition metals missed by 0.4 eV per atom on average, and a compound carries its elements' errors in proportion.", "The states at the Fermi level are averaged over about 0.1 eV.", "A label such as Zr1 counts that element's sites, in the structure's order.", "The formation energy is relative to ω-Zr (lower in r²SCAN than its usual form) and ferromagnetic fcc Co (lower in r²SCAN than its usual form).", "r²SCAN puts the magnetic metals Cr, Fe and Co too low in energy beside many of their compounds, so one that has been made can seem unstable, most of all where that element is among its competing phases. In our tests, the formation energies of CoSb, Co₂P, Zr₂Co, HfCo₂, FeGe, FeSi and Cr₃Si lay about 0.1 to 0.2 eV per atom above measured ones, but those of Pt's alloys with Cr or Fe (CrPt₃, FePt, FePt₃ and Fe₃Pt) lay about as far below."], "values": {"formation_energy_eV_per_atom": -0.157, "energy_above_hull_meV_per_atom": 55, "cohesive_energy_eV_per_atom": 5.53, "band_gap_eV": 0.0, "states_at_fermi_level_per_eV_per_atom": 0.81, "unenhanced_sommerfeld_coefficient_mJ_per_K2_per_mol_of_atoms": 1.91, "density_g_per_cm3": 7.14, "volume_Å3_per_atom": 18.71, "magnetic_order": "none", "dimensions_of_bonding": 3, "is_polar": false, "nearest_neighbours_Å": {"Zr–Co": 2.5}, "neighbours": {"Zr1": "5 Co (2 at 2.59, 2 at 2.84 and 1 at 3.29 Å) and 10 Zr at 3.28 to 3.39 Å", "Zr2": "3 Co (2 at 2.50 and 1 at 2.82 Å, the nearest two 84° apart) and 10 Zr at 3.15 to 3.35 Å", "Co": "8 Zr (7 at 2.50 to 2.84 and 1 at 3.29 Å) and 1 Co at 2.60 Å"}, "lowest_mixture_of_other_formulas": [{"formula": "ZrCo", "space_group": "Pm-3m", "share_of_atoms": 0.667, "formation_energy_eV_per_atom": -0.318, "structure_is_from": "the Materials Project"}, {"formula": "Zr", "share_of_atoms": 0.333}], "energy_above_that_mixture_meV_per_atom": 55}, "measured": ["Measured on Zr2Co (I4/mcm): Sommerfeld coefficient 9.33 mJ/(K² mol of atoms) (at a low temperature, by calorimetry).", "Measured on Zr2Co (I4/mcm): band gap 0 eV (a metal, no gap).", "Measured on Zr2Co (I4/mcm): formation enthalpy -79.3 kJ/mol (by direct synthesis calorimetry).", "Measured on CoZr2 (I4/mcm): formation enthalpy -79.19 kJ/mol (298 K, direct synthesis calorimetry).", "Measured on Zr2Co (I4/mcm): volume 18.62 Å³/atom (diffraction)."], "structure": {"cell": {"a": 11.094, "b": 3.345, "c": 7.46, "beta": 125.81}, "sites": [["Zr", "4i", 0.0874, 0, 0.3747], ["Zr", "4i", 0.334, 0, 0.9223], ["Co", "4i", 0.3631, 0, 0.3243]], "relaxed_in": "r²SCAN", "before_relaxation": {"source": "a calculated one from the Alexandria database", "space_group": "C2/m", "cell": {"a": 11.028, "b": 3.37, "c": 7.502, "beta": 125.62}, "sites": [["Zr", "4i", 0.086, 0, 0.3695], ["Zr", "4i", 0.3342, 0, 0.923], ["Co", "4i", 0.3635, 0, 0.3281]]}}, "notes_on_the_results": {"notes": ["Another structure of this formula, a measured one (COD 1524514) in space group I4/mcm, lies 3 meV per atom below the crystal, which counts as a tie, and has nearly the same volume.", "No lower state came from starting with parallel or opposed spins."]}, "run_times": {"relaxation_and_ground_state": ["The learned potential PET-OMat, first guess at the structure, which DFT may not use (6 atoms): 10 s on 4 vCPUs (AMD EPYC).", "r²SCAN single point, 10 runs (6 atoms): from 9 s (300 k-points, light settings) to 32 s (300 k-points, spin-polarised, light settings) on 4 vCPUs (AMD EPYC), summing to 2.8 min.", "r²SCAN single point, 4 runs (12 atoms, spin-polarised, light settings): from 12 s (200 k-points) to 22 s (192 k-points) on 16 vCPUs (AMD EPYC), summing to 73 s.", "r²SCAN relaxation (6 atoms, 375 k-points, 7 steps): 12 s on 16 vCPUs (AMD EPYC).", "r²SCAN single point with band energies (6 atoms, 432 k-points, bands at 546 k-points): 7 s on 16 vCPUs (AMD EPYC).", "Together these used 37 vCPU-minutes."]}}